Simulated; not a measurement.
{"title": "Infrared bands before and after a step. Next cycle's ligand exchange, on α-cristobalite SiO₂(101) with 4.9 single silanols per nm²: first LaCp₃ binds at O–H and loses Cp as CpH; then H₂O replaces the grafted group's Cp with OH, releasing CpH (twice); and in this step Hf(NMe₂)₄ binds at the grafted group's O–H and loses NMe₂ as HNMe₂", "sort": "next cycle's ligand exchange", "process": "Steps of this sort occur in a precursor's half-cycle of atomic layer deposition. These molecules and this surface are one of many combinations that were calculated for comparison, and need not be a working process.", "notation": "A star marks what is bound to the surface. The atoms before a grafted atom count the surface's hydrogens that its ligands have taken, and it may be bonded to more. Cp is cyclopentadienyl and NMe₂ is dimethylamido.", "surface": "α-cristobalite SiO₂(101) with 4.9 single silanols per nm², carrying the product of O–H* + LaCp₃ → O–La(C₅H₅)₂* + CpH, and then of O–La(C₅H₅)₂* + H₂O → O–La(C₅H₅)(OH)* + CpH, and then of O–La(C₅H₅)(OH)* + H₂O → O–La(OH)₂* + CpH. Its La atom is bonded to two O and two OH of the face's own", "molecules": ["LaCp₃, tris(cyclopentadienyl)lanthanum", "H₂O, water", "Hf(NMe₂)₄, tetrakis(dimethylamido)hafnium (TDMAH)", "HNMe₂, dimethylamine"], "series": [{"series": "on α-cristobalite SiO₂(101) with 4.9 single silanols per nm²: first LaCp₃ binds at O–H and loses Cp as CpH; then H₂O replaces the grafted group's Cp with OH, releasing CpH (twice); and in this step M(NMe₂)₄ binds at the grafted group's O–H and loses NMe₂ as HNMe₂", "what_changes": "the central atom M", "here": "Hf"}, {"series": "on α-cristobalite SiO₂(101) with 4.9 single silanols per nm²: first LaCp₃ binds at O–H and loses Cp as CpH; then H₂O replaces the grafted group's Cp with OH, releasing CpH (twice); and in this step HfL₄ binds at the grafted group's O–H and loses L as HL", "what_changes": "the ligand L", "here": "NMe₂"}, {"series": "on α-cristobalite SiO₂(101) with 4.9 single silanols per nm², at a grafted M–OH: Hf(NMe₂)₄ binds at O–H and loses NMe₂ as HNMe₂", "what_changes": "the hydroxide or amide that is grafted beneath", "here": "La(OH)₂"}], "method": {"structures": "The slab was cut from the bulk crystal, with two sheets of tetrahedra. Its lowest layers are held at the bulk's places, and their cut bonds are capped with H. Its top was annealed with the learned potential PET-MAD-S 1.6, and r²SCAN+rVV10 then chose among several forms. The cell has r²SCAN+rVV10's own lattice constants. A learned potential (or in a few steps a rule) proposed the step's product, and r²SCAN+rVV10 in our DFT code relaxed it and the surface before the step. Lower forms may exist. The periodic cell is 12.86 by 12.86 Å at 99°, with about 10 Å of vacuum along z. For this record each method relaxed all but the 40 held atoms again, in that same cell, by our quasi-Newton optimiser on VASP's forces, to 0.015 eV/Å unless a doubt says otherwise.", "dft": "Plane-wave PAW DFT in VASP 6.6.1, with a cutoff of 520 eV, the Γ point alone, Gaussian smearing of 0.01 eV, a dipole correction, and no spin unless a note says so. A value is r²SCAN+rVV10's unless it names another method.", "vibrations": "Each method's force constants are from central differences of its forces, at ±0.03 Å, or ±0.015 Å for an H on C, N, O, F or another H. Only the atoms whose positions are listed move: the added and the reacting groups, some other groups whose bond to H the step stretches, shortens or turns, and some of the atoms that hold them. The others are held in place, and atoms that a translation of the slab relates share their constants.", "bands": "A band gathers nearby modes with one assignment, and gives their summed intensity and their mean wavenumber, weighted by the intensities of r²SCAN+rVV10's modes. Another method's modes, and those with every moving H replaced by D, are matched by overlap, and left out where that is poor. Modes under 300 cm⁻¹ aren't given, nor the slab's own, nor most that are dark because like groups move out of phase. A band's coupling is the kinetic energy that the held neighbours would have as free masses, as a share of its own. It's stated from 4%, where the band is less sure, and the band is left out from 8%, or from 30% for a ligand's own motion. Some that are given still lie among the slab's own phonons, and would mix with them.", "assignments": "Our code makes the assignments, by each bond's share of the potential energy and the bends' kinetic energies. Shares are rough for bends, and for bonds in a ring or a bridge, so a name with a share under half is unsure too. “On” lists a group's bonded neighbours, and a dash says nothing of a bond's order. Symmetric and antisymmetric compare a bridge's bonds to like atoms, and otherwise the like bonds of the atom that is named first. A skeletal bend changes the directions of the named atom's bonds to heavy atoms. Its share is scaled down above 1100 cm⁻¹, where such motion is mostly recoil. A group is called hydrogen-bonded if its H points towards a C, N, O or F within 2.2 Å, and weakly so within 2.6 Å. Those limits are 2.3 and 2.9 Å for a heavier chalcogen or halogen, and 1.8 and 2.05 Å for a hydride. A force constant is the Cartesian one between the bond's two atoms, along the bond, and not a valence one.", "intensities": "An intensity is the usual double-harmonic one, per mole of cells, for only the named directions of the field. The normal one is from the slope of the whole cell's dipole, so it includes the slab's screening, and is that for a field in the vacuum. That slope is found from the forces in fields of ±0.1 V/Å in PBEsol, and otherwise from the displacements. The in-plane one sums both directions, from PBEsol's Born charges by perturbation theory, with no dipole correction. These are rough on so few k-points, and what their sum misses zero by is taken off the slab's own heavy atoms. No in-plane one is given for a structure with spin, a gap under 0.5 eV or Born charges that failed our checks, where a band that looks weak may be strong for a field along the surface.", "anharmonicity": "“With anharmonicity” is an estimate for stretches of H, which takes each bond as a Morse oscillator whose exponent is from DFT's forces at ±0.06 Å, with one exponent for all of a carbon's H. It's rough for hydrogen-bonded groups."}, "known_errors": ["Against 27 measured bands of groups on oxides and nitrides, mostly as powders or films, r²SCAN+rVV10's wavenumbers (with anharmonicity for stretches of H, and otherwise harmonic) are a median 1.5% off, or 27 cm⁻¹, with 11 too high. 25 are within 6%, and the worst is 9% off. Of 24 differences of 20 cm⁻¹ or more between like bands, 19 have the right sign, and their median error is 60%. 2 more measured bands couldn't be matched with a calculated one. 1 hadn't finished, and couldn't turn the verdict. That missed our marks, which were a median of 2.5%, nine in ten within 6%, four signs in five, and differences to 50%.", "Intensities weren't checked on surfaces. In 21 measured bands of 8 small gases, r²SCAN+rVV10's are a median 18% off, and lie between 0.7 and 1.6 times the measured ones, which are themselves unsure by 10 to 20%.", "On 10 structures, letting one more shell of atoms move moved the bands above 1200 cm⁻¹ by a median of under 0.1% (at most 0.9%), and moved or split the lower ones by a median 0.7% (at most 7.4%). The former's intensities of over 10 km/mol changed by a median of under 1% (at most 87%).", "On 10 structures, a cutoff of 800 eV with finer grids (or on a metal a finer k-mesh and semicore shells) moved the bands above 1200 cm⁻¹ by a median 0.4% (at most 0.9%), and moved or split the lower ones by a median 0.2% (at most 2.1%). The former's intensities of over 10 km/mol changed by a median 3% (at most 25%).", "Wavenumbers are unscaled, and are for this one structure at rest, with its periodic images moving in phase. Overtones, Fermi resonances, line widths, temperature, other conformers and sites, and coupling to groups that are held are all left out."], "before_the_step": {"moving_atoms": "LaSi₅H₅O₇", "modes_given": "17 of 54", "strongest_left_out_for_their_coupling": ["skeletal bend at Si on four O", "La–O stretch of OH on La", "torsion of OH on Si", "La–O stretch of O on La and Si", "antisymmetric La–O stretch of OH on La and Si", "La–O stretch of OH on La and Si"], "agreement": "rev-vdW-DF2's wavenumbers lie a mean 2.8% below r²SCAN+rVV10's, and it agrees on the order of 28 of 28 pairs of bands 20 to 200 cm⁻¹ apart.", "positions_Å": "Si54 4.56 0.42 10.03; Si73 6.98 -5.24 11.14; Si74 3.22 -2.11 11.06; O78 5.69 0.40 11.22; Si81 7.11 -0.36 11.55; Si82 3.37 2.74 11.56; O97 7.09 -4.66 12.64; O98 3.41 -1.41 12.52; H101 7.97 -4.44 12.98; O104 6.90 -0.93 13.06; O105 3.25 1.97 12.95; H108 7.14 -0.29 13.80; La111 4.60 0.40 13.92; O112 3.33 -1.01 15.05; H113 3.09 -1.71 13.40; H114 3.08 -1.49 15.84; O115 6.58 0.93 14.81; H116 7.26 1.46 15.24"}, "after_the_step": {"moving_atoms": "HfLaSi₅C₆H₂₂N₃O₇", "modes_given": "73 of 135", "strongest_left_out_for_their_coupling": ["torsion of CH₃ on N", "torsion of OH on Si", "symmetric Si–O stretch of O on La and two Si", "skeletal bend at Si on four O", "antisymmetric La–O stretch of O on La and Si", "symmetric La–O stretch of O on La and Si"], "agreement": "rev-vdW-DF2's wavenumbers lie a mean 2.9% below r²SCAN+rVV10's, and it agrees on the order of 66 of 66 pairs of bands 20 to 200 cm⁻¹ apart. PBEsol's wavenumbers lie a mean 2.0% below r²SCAN+rVV10's, and it agrees on the order of 71 of 74 pairs of bands 20 to 200 cm⁻¹ apart."}, "difference_spectrum": {"about": "r²SCAN+rVV10's harmonic spectrum of the moving groups alone, after the step less before, for a field along the normal, with Gaussian lines 20 cm⁻¹ wide at half height. These are its largest peaks above 1120 cm⁻¹ that come from the bands given, each as the km/mol of one line of the same height. A band that only shifts makes a loss beside a gain, though one of the two can be too low or too weak to be listed. Gases aren't included. Nor are any groups that were held, whose intensities can change by as much or more, as an adsorbate screens or turns them.", "peaks": [{"per_cm": 3864, "mostly": "O–H stretch of OH on La"}, {"per_cm": 3841, "mostly": "free O–H stretch of hydrogen-bonded OH₂ on La"}, {"per_cm": 3771, "mostly": "O–H stretch of weakly hydrogen-bonded OH on Si"}, {"per_cm": 3297, "mostly": "O–H stretch of hydrogen-bonded OH on La and Si"}, {"per_cm": 3189, "mostly": "O–H stretch of hydrogen-bonded OH₂ on La"}, {"per_cm": 3027, "mostly": "antisymmetric C–H stretch of CH₃ on N"}, {"per_cm": 2982, "mostly": "O–H stretch of hydrogen-bonded OH on La and Si"}, {"per_cm": 2959, "gain": 89, "mostly": "C–H stretch of CH₃ on N"}, {"per_cm": 2934, "gain": 72, "mostly": "symmetric C–H stretch of CH₃ on N"}, {"per_cm": 1469, "gain": 12, "mostly": "antisymmetric deformation of CH₃ on N"}, {"per_cm": 1179, "mostly": "antisymmetric N–C stretch of CH₃ on N"}, {"per_cm": 1142, "mostly": "bend of OH on La and Si"}]}, "notes": ["PBEsol gives no values before the step. It relaxed to another structure than r²SCAN+rVV10's, in which O112–H113 formed, and O98–H113 parted.", "In PBEsol's structure after the step, bonds point up to 40° away from their directions in r²SCAN+rVV10's (most of all C145–N146), so the two methods' values are for different conformers."], "run_times": ["r²SCAN+rVV10 relaxation in VASP, after a rough warm-up in PBEsol, 2 runs (116 to 143 atoms): 997 to 1,666 s each on 32 vCPUs (AMD EPYC).", "r²SCAN+rVV10 force constants and dipole derivatives by finite differences in VASP, after a rough warm-up in PBEsol, 25 runs (116 to 143 atoms): 1,107 to 15,195 s each on 32 vCPUs (AMD EPYC, Intel Xeon).", "rev-vdW-DF2 relaxation in VASP, after a rough warm-up in PBEsol, 2 runs (116 to 143 atoms): 1,912 to 2,954 s each on 16 vCPUs (AMD EPYC).", "rev-vdW-DF2 force constants and dipole derivatives by finite differences in VASP, after a rough warm-up in PBEsol, 18 runs (116 to 143 atoms): 1,070 to 12,688 s each on 16 vCPUs (AMD EPYC, Intel Xeon).", "PBEsol relaxation in VASP, after a rough warm-up in PBEsol, 3 runs (116 to 143 atoms): 411 to 6,924 s each on 16 vCPUs (AMD EPYC, Intel Xeon).", "PBEsol force constants and dipole derivatives by finite differences in VASP, after a rough warm-up in PBEsol, 18 runs (116 to 143 atoms): 555 to 21,546 s each on 16 vCPUs (AMD EPYC, Intel Xeon).", "PBEsol Born charges by perturbation theory in VASP, after a rough warm-up in PBEsol, 2 runs (116 to 143 atoms): 2,776 to 9,168 s each on 16 vCPUs (AMD EPYC).", "PBEsol forces in two fields along the normal in VASP, after a rough warm-up in PBEsol, 2 runs (116 to 143 atoms): 488 to 510 s each on 16 vCPUs (AMD EPYC)."]}